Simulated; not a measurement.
{"formula": "Sr2Pd4Ga3Ge", "space_group": "P-4m2", "property": "plasma frequency and Fermi velocity", "method": {"name": "r²SCAN", "program": "The DFT code and BoltzTraP2 26.3.1", "known_error": "In our tests on 28 metals, its plasma frequencies missed the measured ones by 13% in the median and were mostly too high, most of all in the magnets Fe and FeSn, at 1.7 and 2.6 times the measured."}, "notes": ["BoltzTraP2 interpolated the bands from 660 irreducible k-points. The sums over the Fermi surface are at 300 K, without spin–orbit coupling. The plasma frequency is Drude's, unscreened. All electrons are taken to have one mean free path λ, which isn't calculated. Correlations that make electrons heavier are left out."], "values": {"plasma_frequency_eV": 4.64, "rms_fermi_velocity_1e5_m_per_s": 6.03, "resistivity_times_mean_free_path_1e-16_ohm_m2": 14.4, "lowest_plasma_frequency_eV": 3.18, "highest_plasma_frequency_eV": 5.22, "resistivity_times_mean_free_path_along_best_axis_1e-16_ohm_m2": 11.5, "resistivity_times_mean_free_path_along_worst_axis_1e-16_ohm_m2": 29.5}, "structure": {"cell": {"a": 4.464, "c": 9.989}, "sites": [["Sr", "2g", 0, 0.5, 0.2485], ["Pd", "1a", 0, 0, 0], ["Pd", "1b", 0.5, 0.5, 0], ["Pd", "2g", 0, 0.5, 0.6256], ["Ga", "1c", 0.5, 0.5, 0.5], ["Ga", "2g", 0, 0.5, 0.8802], ["Ge", "1d", 0, 0, 0.5]], "relaxed_in": "r²SCAN", "starting_structure": "a calculated one from the Alexandria database"}, "ground_state": {"method": "r²SCAN", "program": "dft", "energy_above_hull_meV_per_atom": 44, "magnetic_order": "none"}, "notes_on_the_results": {"notes": ["The plasma frequency is 5.22 eV in the ab plane and 3.18 along c, with a root mean square of 4.64. On their own k-mesh, these sums have 0.45 states per eV and atom at the Fermi level.", "The resistivity times λ is 11.5 × 10⁻¹⁶ Ω m² in the ab plane and 29.5 along c, with a harmonic mean of 14.4."]}, "run_times": {"this_property": ["r²SCAN single point with band energies (10 atoms, 256 k-points, bands at 50 k-points): 38 s on 4 vCPUs (AMD EPYC).", "r²SCAN single point with band energies, 6 runs (10 atoms, 256 k-points): from 18 s (bands at 115 k-points) to 42 s (bands at 320 k-points) on 16 vCPUs (AMD EPYC), summing to 3.0 min.", "BoltzTraP2, band interpolation and Boltzmann transport, 4 runs (10 atoms, 10 bands): from 5 s (50 irreducible k-points) to 9 s (660 irreducible k-points) on 4 vCPUs (AMD EPYC), summing to 25 s.", "Together these used 52 vCPU-minutes."]}}